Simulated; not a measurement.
{"film": "amorphous In–Ga oxide (In:Ga = 1:5)", "defect": "one F in place of an O", "series": "F atoms in place of O in amorphous In–Ga oxide (In:Ga = 1:5), from site to site", "method": "Plane-wave PAW DFT in our DFT code, at the one k-point (¼, ¼, ¼) and at the film's own fixed lattice. r²SCAN found the structures, with the middle of a smooth cutoff at 330 eV in the searches and then at 540 eV. HSE06, DD-PBE0 and HISS are single points at those structures, at 510 eV. DD-PBE0 has 1/ε∞ = 0.298 of exact exchange, by the film's calculated ε∞, and HISS is a double range-separated hybrid. An even number of electrons was relaxed without spin, and then tested for a lower magnetic state in r²SCAN, but not in the hybrids. \"HSE06, relaxed\" is no single point, but has each structure converged again in HSE06. At each charge DFT relaxed starting structures about the site. Where a first round of those gave a form of the wanted sort, with an even number of electrons, a learned potential proposed more. The lowest form of that sort was taken, which needn't be the lowest in the cell. Where hops were searched, it then settled, step by step, into any lower minimum that it reaches with its charge kept, either over less than 0.2 eV or, if that minimum is no hop away, by a way no higher than its lowest hop. The film wasn't annealed about it. At +1 it's the ion F⁻ at the chosen O's site, or within 2.5 Å of it. At −1, r²SCAN searched for a form that traps two further electrons on metals, of which one lies within 4.2 Å of that site or of the ion. Where there is none, or the level (+1/−1) lies over the conduction edge, it's a shallow donor as far as this search shows, and any such trap is at most metastable. Its starts had the ion at or beside its site, so that form and level are for an ion that has had no time to diffuse away. Parting into a neutral vacancy and a distant ion is often lower, and is estimated apart, where both were calculated. That adds the vacancy's formation energy to that of the added ion that is its cell's lowest in r²SCAN, with no interaction or barrier. Charge 0 wasn't searched, since all three traps of one electron that we tested gave it to the band in a larger cell. A formation energy has the Fermi level at the same method's conduction edge, counts F from ½F₂ and O from ½O₂ at rest, and has Kumagai and Oba's correction for a charge's images. A level (q/q′) is the Fermi level at which those charges' lowest forms tie. Unless they say otherwise, levels are counted from the same method's conduction edge in the perfect cell, with its atoms at rest, so a positive one is in the band. The valence edge is that cell's highest filled level, and a level under it means that the holes would rather be in the band. Two charges' forms may lie at different places, and what is calculated from both then includes the energy of that move. The edges are from a 2×2×2 mesh through Γ. Electrons that spread over more than a quarter of the atoms are the band's, and give no value. Atoms' charges and spins, lengths and harmonic wavenumbers are r²SCAN's, the last with all but the defect's own atoms held. A free energy adds the ideal gases, those atoms' modes and an O₂'s spin states, less the chosen O's three modes for each O of the film that those atoms include or replace, and no other change in the film's vibrations or edges. To see whether the glass itself had relaxed, each of r²SCAN's forms was undone and relaxed, which can miss a gain. A form one hop away wasn't, and may include one. It's the end of a hop that was recorded, and others may end lower. In, Ga and Zn count as bonded to O, F or N within 2.65, 2.35 and 2.5 Å, and to Cl within 0.35 more. Two anions are bonded within 2.1 Å, or 2.3 with Cl. A metal's count of O leaves out an added O₂. Its bond to O is broken or made if it passes that length by 0.15 Å on both sides. Coordinates are in Å from the middle of the defect's anions, or from the O that has most of a lone hole, as are a form's distances to the chosen site and to other forms. The film's change leaves out any atom that is added or taken out, with its bonds.", "film's_making": "The film is modelled by 8 cubic, periodic and stoichiometric cells of 180 atoms, with no surface and no hydrogen of their own. A learned potential cooled each from a melt, at 10 K/ps from 1,900 to 700 K, at no pressure. r²SCAN relaxed the cells to zero pressure, though a cube keeps a shear stress of about 1 GPa, and aged them: it put a vacancy (neutral, and +2) or a proton at each O, or a hydride beside each metal atom, relaxed, undid that and relaxed again, and kept any form that was over 0.04 eV lower with no O–O or metal–metal bond. A wider search can still find lower ones. A sputtered or ALD film isn't made so, and its structure may differ.", "known_errors": "At 30 sites of ten such defects in three compositions, r²SCAN's search was repeated with up to twice the starts and other random shakes. Of their 55 forms, 51 kept their energy within 0.05 eV. The other four differed by 0.3 to 0.5 eV (20 to 35% of r²SCAN's mean gap), two each way, so a search can miss a lower form. The two that fell were among the five traps beside F or Cl, so the level (+1/−1) may well be too high, there by 0.15 eV. In cells four times as large, relaxed again in r²SCAN at the lower cutoff and with no new search, 55 formation energies moved by 0.13 eV, and 39 levels by 0.12 (root mean squares; both about 9% of that gap). Those of charged added O, of two holes and of two trapped electrons moved by up to 0.5. At the same structures, 16 r²SCAN levels differed in VASP by 0.04 eV, and 47 formation energies by 0.08 (root mean squares; 3 and 6% of that gap). From each method's conduction edge, 27 two-electron levels of added O, and of N, F or Cl in an O's place, lay on average 0.60 eV higher in r²SCAN than in the RPA with G₀W₀'s edge, and 0.42 higher in HSE06 (20 and 14% of G₀W₀'s gap). DD-PBE0's and HISS's differed from the RPA's by 2 and 4% of it (root mean squares).", "lab_check": "No energy or level of this defect in an amorphous film was compared with a measurement, so those and their trends with composition are unchecked. In crystals, the enthalpies of making ZnF₂ and GaF₃ from their metals' oxides and F₂, with O₂ given off, were compared with measured ones, at 298 K and with r²SCAN's harmonic modes. HSE06's were 2.5% off (0.05 eV for each F; a root mean square), within our bar of 0.2 eV, r²SCAN's and DD-PBE0's 3%, and HISS's 6%. In crystalline In₂O₃ and ZnO, r²SCAN's search found no form that traps further electrons. That agrees with measured films of In₂O₃ and (Mg,Zn)O, in which F is a shallow donor, though most of their F gives no carrier. HSE06's gap of amorphous InGaZnO₄ is 21% under measured ones, and DD-PBE0's and HISS's are 8 to 9% over.", "cell": {"atoms": "In12 Ga60 O108", "side_Å": 12.96, "film's_density_g/cm³": 5.5}, "site": "cell 5, site 119 (InGa2), an O that was chosen at random, apart from its cell's others", "that_O_in_the_perfect_film": {"its_metals_(and_how_many_O_each_has)": "Ga at 1.83 Å (4 O), Ga at 1.85 Å (4 O), In at 2.13 Å (6 O)", "Bader_charge_e": -1.29, "electron's_potential_energy_over_the_mean_at_O_eV": -0.13, "atoms_within_3.5_Å_of_it_xyz": "O 0.00 0.00 0.00; Ga 1.67 -0.30 0.68; Ga -0.54 1.61 -0.73; In -1.58 -0.83 1.15; O -2.59 0.07 -0.52; O -0.05 -1.68 2.39; O 1.71 0.60 2.33; O 2.91 0.57 -0.42; O 0.90 2.66 -1.17; O -1.61 2.55 0.55; O -1.09 0.80 2.79; O 0.91 0.19 -2.98; O 2.69 -1.83 0.51"}, "cell's_gap_eV": {"r²SCAN": 2.15, "HSE06": 3.26, "DD-PBE0": 4.45, "HISS": 4.27, "HSE06, relaxed": 3.32}, "calculated_static_permittivity_in_the_correction": 11.8, "charges": [{"charge": "+1", "starting_structures": "23, of which 1 went to another place or bonding", "it_is": "a fluoride ion", "its_anions": [{"atom": "F", "its_metals_(and_how_many_O_each_has)": "Ga at 1.90 Å (3 O), Ga at 2.11 Å (4 O), In at 2.27 Å (5 O)", "Bader_charge_e": -0.78}], "from_the_chosen_site_Å": 0.17, "film's_change": {"furthest_move": "O by 0.30 Å", "bonds_made": "1 Ga–O"}, "atoms_within_3.5_Å_xyz": "F 0.00 0.00 0.00; Ga 1.71 -0.24 0.80; Ga -0.95 1.70 -0.80; In -1.74 -0.76 1.25; O -2.47 0.34 -0.51; O -0.13 -1.55 2.37; O 0.62 2.55 -1.17; O 2.80 0.63 -0.41; O 1.57 0.73 2.34; O -1.18 0.92 2.65; O 0.83 0.25 -3.00; O 2.60 -1.78 0.48; O -1.82 2.73 0.54; O -2.34 -2.50 0.13", "its_own_atoms'_wavenumbers_cm⁻¹": [443, 292, 192], "formation_energy_eV": {"r²SCAN": 0.04, "HSE06": 0.34, "DD-PBE0": 0.84, "HISS": 0.8, "HSE06, relaxed": 0.39}, "of_which_the_images'_correction_in_r²SCAN_eV": 0.13, "to_add_for_a_free_energy_eV": {"against": "1 bar of F₂ and 0.2 bar of O₂", "100 °C": -0.07, "250 °C": -0.1, "400 °C": -0.13}}, {"charge": "−1", "starting_structures": "45, of which 19 shared their charge with a band, or had no bond to hold it", "it_is": "a fluoride ion, with two electrons trapped near it", "its_anions": [{"atom": "F", "its_metals_(and_how_many_O_each_has)": "Ga at 1.97 Å (4 O), Ga at 2.00 Å (5 O)", "Bader_charge_e": -0.8}], "trapped_electrons": {"of_the_highest_filled_level": "Ga with 3 O has 25% (and gains 0.72 e), In with 5 O has 16% (and gains 0.51 e)", "closest_of_those_metals": "Ga–In at 2.57 Å, against 3.50 in the perfect film"}, "from_the_chosen_site_Å": 2.54, "film's_change": {"furthest_move": "O by 3.04 Å", "move_over_0.5_Å": "5 O and 3 Ga", "bonds_broken": "1 In–O and 4 Ga–O", "bonds_made": "1 In–O and 4 Ga–O"}, "atoms_within_3.5_Å_xyz": "F 0.00 0.00 0.00; Ga 0.65 1.64 0.87; Ga 0.33 -1.97 0.02; O 0.66 -1.59 -1.81; O -0.58 0.88 2.27; O 2.31 1.17 0.26; O -0.64 2.52 -0.11; O -0.90 -2.03 1.49; O 1.91 -1.71 1.06; O -2.97 -0.18 0.00; In -2.29 1.68 0.98; Ga -0.62 -0.93 2.92; O -1.40 -2.66 -0.94; O -1.75 0.05 -2.69; Ga -2.59 -1.88 0.64; Ga 3.17 -0.37 0.87; Ga 2.11 -0.79 -2.48; Ga -1.05 -1.70 -2.69", "its_own_atoms'_wavenumbers_cm⁻¹": [435, 273, 251], "trapped_electrons'_Kohn–Sham_level_from_the_conduction_edge_eV": {"r²SCAN": -1.13, "HSE06": -1.85, "DD-PBE0": -2.92, "HISS": -2.51, "HSE06, relaxed": -1.94}, "formation_energy_eV": {"r²SCAN": 1.09, "HSE06": 0.91, "DD-PBE0": 0.43, "HISS": 0.65, "HSE06, relaxed": 0.82}, "of_which_the_images'_correction_in_r²SCAN_eV": 0.06, "to_add_for_a_free_energy_eV": {"against": "1 bar of F₂ and 0.2 bar of O₂"}}], "between_the_charges'_forms_in_r²SCAN_Å": {"+1 and −1": 2.4}, "levels_from_the_conduction_edge_eV": {"(+1/−1)": {"r²SCAN": 0.52, "HSE06": 0.28, "DD-PBE0": -0.2, "HISS": -0.08, "HSE06, relaxed": 0.21}}, "stablest_of_these_charges_at_the_conduction_edge,_before_any_hop": {"r²SCAN": "+1", "HSE06": "+1", "DD-PBE0": "−1", "HISS": "−1", "HSE06, relaxed": "+1"}, "those_methods_agree_on_it": false, "formation_energy_of_this_site's_bare_vacancy,_before_any_settling_elsewhere,_by_charge_eV": {"+2": {"r²SCAN": 5.99, "HSE06": 6.29, "DD-PBE0": 7.34, "HISS": 7.42, "HSE06, relaxed": 6.37}, "0": {"r²SCAN": 4.28, "HSE06": 4.12, "DD-PBE0": 4.23, "HISS": 4.59, "HSE06, relaxed": 4.11}}, "energy_of_filling_it_from_½F₂,_with_electrons_at_the_conduction_edge_eV": {"from charge 0 to +1": {"r²SCAN": -4.24, "HSE06": -3.77, "DD-PBE0": -3.39, "HISS": -3.79, "HSE06, relaxed": -3.72}, "from charge +2 to +1": {"r²SCAN": -5.94, "HSE06": -5.95, "DD-PBE0": -6.5, "HISS": -6.62, "HSE06, relaxed": -5.98}}, "if_it_parts_into_that_vacancy_and_a_distant_ion": {"added_ions_compared_in_this_cell": 2, "formation_energy_of_the_lowest_at_−1_eV": {"r²SCAN": -3.17, "HSE06": -3.16, "DD-PBE0": -3.72, "HISS": -3.78}, "its_sum_with_the_neutral_vacancy's_eV": {"r²SCAN": 1.12, "HSE06": 0.96, "DD-PBE0": 0.5, "HISS": 0.81}, "that_sum_over_the_searched_form_at_−1_eV": {"r²SCAN": 0.03, "HSE06": 0.05, "DD-PBE0": 0.07, "HISS": 0.16}, "level_(+1/−1)_with_that_sum,_from_the_conduction_edge_eV": {"r²SCAN": 0.54, "HSE06": 0.31, "DD-PBE0": -0.17, "HISS": 0.0}}, "repeats": [{"method": "Exact exchange with RPA correlation in our DFT code, on r²SCAN's orbitals, with a screening cutoff of 200 eV and at the same k-point and structures. The program warns of so coarse a mesh, but in one InGaZnO₄ cell a 2×2×2 one moved a level and two barriers of vacancies or H by under 0.01 eV (about 1% of a barrier). The gap and the edge are G₀W₀'s, on r²SCAN, with a 2×2×2 mesh and a screening cutoff of 100 eV, and the images' correction is r²SCAN's.", "cell's_gap_eV": 3.88, "level_(+1/−1)_from_the_conduction_edge_eV": -0.16}], "notes": ["At charge −1 the ion lies 2.5 Å from its site, so that form may be better seen as an added ion near a neutral vacancy.", "In r²SCAN, HSE06 and relaxed HSE06 it's a shallow donor here, unless the ion can leave its site behind, and this form at −1 is at most metastable."], "note_on_the_runs": "A run of rough relaxations has up to four, with the time of all and the steps of the longest.", "run_times": ["rough r²SCAN relaxations of a search, in our DFT code, 28 runs (180 atoms): 112 to 2,050 s each on 4 vCPUs (AMD EPYC, Intel Xeon).", "relaxations with a learned potential, and not DFT (180 atoms): 7 s on one shared H100.", "r²SCAN relaxation and single point, in our DFT code, 3 runs (180 atoms): 201 to 630 s each on 8 vCPUs (AMD EPYC, Intel Xeon).", "single points in HSE06, DD-PBE0, HISS, with the search for lower states, in our DFT code, 3 runs (180 atoms): 40 to 47 s each on one H100.", "HSE06 relaxation and single point, in our DFT code, 3 runs (180 atoms): 22 to 34 s each on one H100.", "r²SCAN force constants by finite differences, in our DFT code, 3 runs (180 atoms): 268 to 853 s each on 8 vCPUs (Intel Xeon).", "the molecule F₂ in each method, with its modes, in our DFT code (2 atoms): 280 s on 8 vCPUs (Intel Xeon).", "the molecule O₂ in each method, in our DFT code (2 atoms): 52 s on one H200.", "single point with r²SCAN, then GW, in our DFT code (180 atoms): 47 s on one H100.", "single point with r²SCAN, then the RPA, in our DFT code, 2 runs (180 atoms): 106 to 112 s each on one H100.", "rough r²SCAN relaxations of a search, in our DFT code (180 atoms): 43 s on 8 vCPUs (AMD EPYC).", "single points in r²SCAN, HSE06, DD-PBE0, HISS, with the search for lower states, in our DFT code (180 atoms): 133 s on one H100.", "single points in HSE06, with the search for lower states, in our DFT code (180 atoms): 40 s on one H100."]}